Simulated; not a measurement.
{"formula": "Zn3(VO)2(PO4)4", "space_group": "Fmm2", "property": "piezoelectric response", "method": {"name": "r²SCAN, from the Berry phases and stresses of strained cells, the Born charges and the vibrations at Γ, at 0 K", "program": "dft", "known_error": "In our tests of r²SCAN on three crystals like wurtzite, d₃₃ was 2 to 20% from the measured one, and a soft crystal's coefficients, or those whose electrons' and atoms' parts largely cancel, can be much further off."}, "notes": ["The remaining notes are on the crystal's structure and ground state.", "The gap in r²SCAN is typically 20 to 30% too narrow, by our tests."], "values": {"largest_longitudinal_e_C_per_m2": null, "largest_longitudinal_d_pC_per_N": null, "largest_shear_d_pC_per_N": null, "size_of_hydrostatic_d_pC_per_N": null, "largest_longitudinal_g_mV_m_per_N": null, "largest_thickness_coupling_k2_percent": null, "largest_shear_thickness_coupling_k2_percent": null, "largest_clamped_film_e31f_C_per_m2": null, "largest_harvesting_figure_GPa": null, "e_C_per_m2": null, "d_pC_per_N": null}, "structure": {"cell": {"a": 12.156, "b": 12.318, "c": 9.282}, "sites": [["Zn", "4a", 0, 0, 0], ["Zn", "8c", 0, 0.119, 0.3936], ["V", "8b", 0.25, 0.25, 0.2121], ["P", "8c", 0, 0.1889, 0.7412], ["P", "8d", 0.1953, 0, 0.2383], ["O", "8b", 0.25, 0.25, 0.0437], ["O", "8c", 0, 0.1161, 0.8673], ["O", "8c", 0, 0.1416, 0.5935], ["O", "8d", 0.1109, 0, 0.3637], ["O", "8d", 0.1398, 0, 0.0939], ["O", "16e", 0.0985, 0.2274, 0.2623], ["O", "16e", 0.2318, 0.1027, 0.7586]], "relaxed_in": "r²SCAN", "starting_structure": "a calculated one from the Alexandria database"}, "ground_state": {"method": "r²SCAN", "program": "dft", "energy_above_hull_meV_per_atom": 48, "magnetic_order": "none"}, "notes_on_the_results": {"notes": ["No reliable coefficients were found. The lowest vibration at Γ has a frequency of 14i cm⁻¹, which is within its error of zero, so the calculation can't tell whether the crystal would distort. That vibration's kinetic energy is 89% O."]}, "run_times": {"this_property": ["r²SCAN DFPT Γ-point phonons, permittivity and Born charges with their ground state (27 atoms, 4×4×4 k-mesh, further k-points of its own for the field's response): 1.9 min on 16 vCPUs (AMD EPYC)."]}}